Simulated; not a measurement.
{"formula": "Sr3Zn8", "space_group": "Immm", "property": "electric field gradients and quadrupole couplings", "method": {"name": "r²SCAN", "program": "dft", "known_error": "In our tests on 74 crystals, 83 quadrupole couplings of various elements lay typically 10% from the measured ones, and within 25% four times in five, though small ones can be far off."}, "caution": "Some of these results are doubtful; see the notes after them.", "values": {"sites": null}, "structure": {"cell": {"a": 4.365, "b": 4.416, "c": 26.056}, "sites": [["Sr", "2a", 0, 0, 0], ["Sr", "4j", 0.5, 0, 0.3493], ["Zn", "4i", 0, 0, 0.2494], ["Zn", "4i", 0, 0, 0.4498], ["Zn", "4j", 0.5, 0, 0.1006], ["Zn", "4j", 0.5, 0, 0.1993]], "relaxed_in": "r²SCAN", "starting_structure": "a calculated one from the Alexandria database"}, "ground_state": {"method": "r²SCAN", "program": "dft", "energy_above_hull_meV_per_atom": 6, "magnetic_order": "none"}, "notes_on_the_results": {"notes": ["The gradients are for atoms at rest. Vzz is the tensor's principal value of largest size, in 10²¹ V/m², and η its asymmetry. C_Q is the size of eQVzz/h, for ⁶⁷Zn, which has spin 5/2 and Q = +122 mb (Stone, IAEA, INDC(NDS)-0833, 2021). A site's number counts its element's sites in the structure's order. None is given as a value, since a gradient at Zn didn't settle.", "The gradient at Zn1 didn't settle, since its Vzz of about +0.77 changes by 0.20 on a coarser mesh of k-points.", "At Zn2, Vzz = +6.47 along a and η = 0.38, so ⁶⁷Zn has C_Q = 19.1 MHz and its highest NQR line at 5.58 MHz.", "At Zn3, Vzz = +6.53 along a and η = 0.04, so ⁶⁷Zn has C_Q = 19.3 MHz and its highest NQR line at 5.78 MHz.", "The gradient at Zn4 didn't settle, since its Vzz of about +0.56 changes by 0.24 on a coarser mesh of k-points.", "Vzz at other sites: Sr1 −1.96, Sr2 −1.32.", "At another element's site that isn't called unsure, a coarser mesh of k-points may change the gradient by up to a quarter, or by 0.04 × 10²¹ V/m² where it is small."]}, "run_times": {"this_property": ["r²SCAN single point with electric field gradients, 2 runs (11 atoms): 12 s (400 k-points) and 18 s (768 k-points) on 16 vCPUs (AMD EPYC)."]}}